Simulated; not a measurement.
{"formula": "V7Si", "space_group": "I4/mmm", "property": "orbital make-up of the electronic states", "method": {"name": "r²SCAN, with Löwdin's projections of the states", "program": "our DFT code", "known_error": "In our tests on 61 crystals, our DFT code and VASP agreed within 0.05 eV on a centre and 1 point on a share nine times in ten, but another choice of orbitals often changes a share by 10 to 60% of itself, and typically moves a centre by 0.1 eV, or by 0.3 for an early metal's d and 0.7 for a metal's p."}, "notes": ["Our DFT code projects the states on free atoms' orbitals, made orthogonal by Löwdin's method, and our own script averages over energy, so counts and shares are approximate.", "A shell's centre is the mean energy of the middle 80% of its filled states, over all its element's atoms, and its marks are the means around their 10% and 90% points. Its count includes its share of the bonds, so a formally empty shell has one too.", "Energies are from the Fermi level, and states are counted down to −17 eV. A shell may have gaps between its marks, so its centre is a mean and needn't be a level. Weight in a distant band can pull a mark far out, and the centre too.", "Densities of states are of both spins, and are converged to about 5%, except beside narrow peaks and in dips. Those at the Fermi level are averaged over about 0.1 eV, so beside a steep edge they take in its tail.", "The rest of the states lies in shells that aren't named, such as most elements' outer s, or in no orbital, as between the atoms. Most metals' empty p shells aren't projected on, so their neighbours' counts and shares take in part of that weight."], "caution": "The crystal's structure or ground state is in some doubt; see the notes after the results.", "values": {"filled_shells": {"V 3d": {"electrons_per_atom": 4.0, "centre_eV": -1.49, "lower_mark_eV": -3.3, "upper_mark_eV": -0.3}, "Si 3p": {"electrons_per_atom": 3.3, "centre_eV": -3.61, "lower_mark_eV": -5.2, "upper_mark_eV": -1.1}}, "states_at_the_fermi_level_per_eV_per_atom": 1.3, "mean_states_per_eV_per_atom_in_ranges_from_the_fermi_level": {"−1.5 to 0 eV": 1.48, "−0.3 to 0 eV": 1.25, "0 to 0.3 eV": 1.01, "0 to 1.5 eV": 0.78}, "shares_at_the_fermi_level_percent": {"V 3d": 87, "Si 3p": 2, "the rest": 11}, "states_at_the_fermi_level_per_eV_per_atom_of_its_element": {"V 3d": 1.29, "Si 3p": 0.22}}, "structure": {"cell": {"a": 4.212, "c": 11.91}, "sites": [["V", "2a", 0, 0, 0], ["V", "4e", 0, 0, 0.2507], ["V", "8g", 0, 0.5, 0.128], ["Si", "2b", 0, 0, 0.5]], "relaxed_in": "r²SCAN", "starting_structure": "a calculated one from the Alexandria database"}, "ground_state": {"method": "r²SCAN", "program": "our DFT code", "energy_above_hull_meV_per_atom": null, "magnetic_order": "antiferromagnetic", "kind_of_order_is_decided_in_this_method": false}, "notes_on_the_results": {"notes": ["Within 1.5 eV of the Fermi level the density of states, per eV and atom and averaged over about 0.1 eV, is highest (1.89) at −1.20 eV. It stays above half of that from −1.73 to +0.18 eV, which reaches beyond those 1.5 eV. Within 1.5 eV of the Fermi level it is lowest (0.49) at the upper end of that range.", "The remaining notes are on the crystal's structure and ground state.", "The magnetic order is undecided, since the lowest states are too close to rank with confidence. DFT often gives a metal weak moments that the real one lacks, so this one's may not be real."]}, "run_times": {"this_property": ["Our DFT code, r²SCAN single point with density of states (8 atoms, 9×9×9 k-mesh, 17×17×17 k-mesh for the density of states, spin-polarised): 4.4 min on 4 vCPUs (Intel Xeon)."]}}